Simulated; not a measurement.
{"formula": "LiTlPaSe3", "space_group": "P2_1/m", "property": "effective masses", "method": {"name": "r²SCAN+rVV10 without spin–orbit coupling or phonons, as the bare bands' conductivity masses, averaged over each edge's carriers at 300 K", "program": "The DFT code and BoltzTraP2 26.3.1"}, "notes": ["A carrier's mass is the harmonic mean over directions.", "The distance to the next band is the least at one k-point, among the states within 0.1 eV of the edge.", "The masses are averaged over magnetic domains.", "The moments are held in their order, which a real crystal may have lost at 300 K. Another order, even of nearly the same energy, can halve or double a heavy mass.", "Values are capped at 50 mₑ. A heavier mass is only rough, and the interpolation's noise can make it far too light.", "In reality an actinide's 5f bands are much changed by spin–orbit coupling and by correlation, which are left out, so the figures for any edge that is made of them are only a rough guide.", "The remaining notes are on the crystal's structure and ground state.", "Few compounds of Pa have been made, so a missing competing phase is likelier than usual.", "A partly filled 5f shell has several states in r²SCAN, and a calculation can end in one that is up to 0.1 eV per atom above the lowest, with another gap and another ranking of the magnetic orders.", "r²SCAN puts the filled 5f levels of protactinium too high and the empty ones too low, so the real gap may be much wider than r²SCAN's.", "With spin–orbit coupling a gap in r²SCAN+rVV10 is usually too narrow, so it needn't be nearer the real one than the gap without.", "r²SCAN+rVV10 can choose the wrong magnetic order, or give one to a crystal that really has none."], "caution": "Some of these results are doubtful; see the notes after them.", "structure": {"cell": {"a": 8.896, "b": 4.255, "c": 9.257, "beta": 103.57}, "sites": [["Li", "2e", 0.0784, 0.25, 0.0923], ["Tl", "2e", 0.1956, 0.25, 0.7517], ["Pa", "2e", 0.6782, 0.25, 0.6592], ["Se", "2e", 0.1198, 0.25, 0.3757], ["Se", "2e", 0.5456, 0.25, 0.3374], ["Se", "2e", 0.7914, 0.25, 0.9655]], "relaxed_in": "r²SCAN+rVV10", "starting_structure": "a calculated one from the Alexandria database"}, "values": {"electron_mass_mₑ": 5.9, "electron_masses_by_direction_mₑ": {"along b": 3.6, "along a": 4.7, "normal to the ab plane": 46}, "electron_density_of_states_mass_mₑ": 4.7, "effective_density_of_conduction_states_at_300_K_per_cm3": 2.6e+20, "distance_to_the_next_conduction_band_of_its_spin_eV": 0.04, "hole_mass_mₑ": "over 50", "hole_masses_by_direction_mₑ": {"along b": "over 50", "at 8° from a": "over 50", "at 8° from the normal to the ab plane": "over 50"}, "hole_density_of_states_mass_mₑ": 20, "effective_density_of_valence_states_at_300_K_per_cm3": 2.2e+21, "distance_to_the_next_valence_band_of_its_spin_eV": 0.05}, "ground_state": {"method": "r²SCAN+rVV10", "program": "dft", "energy_above_hull_meV_per_atom": 38, "magnetic_order": "antiferromagnetic"}, "notes_on_the_results": {"notes": ["Holes: 270 mₑ along b, 280 at 8° from a and 490 at 8° from the normal to the ab plane, with a harmonic mean of 320. Their density-of-states mass, with all bands and valleys, is 19.7 mₑ. At the edge's own wavevector, the next band of its spin lies 0.05 eV lower. Among the states within 0.1 eV of the edge, that vertical distance is no smaller.", "The gap of these bands, 0.66 eV, is well under HSE06's, 2.25, so their edges may be other states than the real ones, or have other shapes.", "The magnetic cell is twice as large as the crystal's primitive cell. That folds the bands, so the next band can be the same one, brought from another wavevector.", "The remaining notes are on the crystal's structure and ground state.", "The ground state's moments on protactinium are the spins alone, without the orbital moments that spin–orbit coupling brings. The real moments on protactinium, and their order, may be quite different, or they may vanish.", "The ground state's band edges weren't searched for again with spin–orbit coupling, so its gap with that may be too wide."], "on_the_method": {"known_error": "We have no test on magnets or on bands as narrow as its electrons' and holes', whose masses depend strongly on the functional, and whose real carriers often hop as small polarons."}}, "run_times": {"this_property": ["r²SCAN+rVV10 single point with band energies, 4 runs (24 atoms, 64 k-points, spin-polarised): from 99 s (bands at 42 k-points) to 6.8 min (bands at 244 k-points) on 16 vCPUs, summing to 17 min.", "BoltzTraP2, band interpolation and Boltzmann transport (24 atoms, 20 bands, 254 irreducible k-points): 4 s on 4 vCPUs (AMD EPYC).", "Together these used 4.7 vCPU-hours."]}}